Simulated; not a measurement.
{"formula": "Rb2ZnGeSe4", "space_group": "I-42m", "property": "lattice thermal conductivity", "of": {"temperature_K": 300}, "method": {"name": "the phonons' Boltzmann equation with three-phonon, four-phonon and isotope scattering, and wave-like tunnelling between branches, on forces from r²SCAN+rVV10", "program": "The DFT code, phono3py 4.13 and FourPhonon 1.3, with our own scripts for the force constants", "known_error": "In our test of r²SCAN near 300 K on 44 crystals that are bonded in three dimensions, it lay typically 13% above single crystals' measured values and 50% above polycrystals', and one in ten was off by a factor of 2."}, "notes": ["The crystal is taken as perfectly ordered, and any mixing of its elements on one kind of site, as in a solid solution, would usually lower the conductivity, and greatly if their masses differ widely.", "The conductivity is a mean over directions, for the perfect lattice as it is at 0 K, whether or not that survives to this temperature.", "The force constants were fitted to the forces in 140 randomly displaced supercells, with Born charges found by perturbation theory with r²SCAN.", "The strongest bonds set the cubic forces' share, which says little of a loosely held atom.", "The carriers' medians are weighted by the heat that each mode carries, and that of the free path needn't be the product of the other two. These medians follow whichever modes still carry the heat, so more scattering can raise them.", "The carriers' speed along a direction is only its part that way, and the figures that name no direction are of the mean.", "Branches are counted from the lowest at each wavevector.", "The phonons' mesh has 1,782 wavevectors, and a listed mode's share of the heat is that of all its equivalent wavevectors together. The modes nearest Γ also stand for the longer waves that the mesh misses, so their shares, and those of the lowest frequencies, depend on the mesh.", "Tunnelling between branches is in the conductivity, and is left out of the shares of the heat and of the medians.", "Wavevectors q are in the reciprocal axes of the conventional cell.", "The remaining notes are on the crystal's structure and ground state.", "The gap in r²SCAN+rVV10 is typically 20 to 30% too narrow, by our tests."], "values": {"conductivity_W_per_m_K": 1.9, "conductivity_by_axis_W_per_m_K": {"a": 1.1, "b": 1.1, "c": 3.3}, "isotopically_pure_conductivity_W_per_m_K": 1.9, "conductivity_in_100_nm_grains_W_per_m_K": 1.5, "conductivity_by_axis_within_one_100_nm_grain_W_per_m_K": {"a": 0.91, "b": 0.91, "c": 2.8}, "frequency_below_which_heat_is_carried_in_100_nm_grains_cm-1": {"50%": 48, "90%": 125}, "percent_of_heat_by_the_lowest_three_branches_in_100_nm_grains": 61, "lattice_thermal_diffusivity_mm2_per_s": 1.3, "isochoric_heat_capacity_MJ_per_m3_K": 1.44, "heat_carriers": {"median_free_path_nm": 12, "median_speed_km_per_s": 1.7, "median_lifetime_ps": 7.2, "percent_of_heat_capacity_that_carries_half_the_heat": 2.9}, "heat_carriers_along_the_best_direction": {"median_speed_km_per_s": 1.6, "median_lifetime_ps": 5.5, "percent_of_heat_capacity_that_carries_half_the_heat": 2.7}, "heat_carriers_along_the_worst_direction": {"median_speed_km_per_s": 1.2, "median_lifetime_ps": 8.9, "percent_of_heat_capacity_that_carries_half_the_heat": 0.9}, "frequency_below_which_heat_is_carried_cm-1": {"50%": 43, "90%": 122}, "percent_of_heat_by_frequency_cm-1": {"0 to 20": 17, "20 to 40": 26, "40 to 60": 25, "60 to 80": 9, "80 to 100": 8, "100 to 120": 5, "120 to 140": 6, "over 140": 5}, "percent_of_heat_by_branch": {"1": 20, "2": 24, "3": 24, "4": 1, "5": 3, "6": 2, "7 to 24": 27}, "modes_that_carry_the_most_heat": [{"branch": 3, "at": "q = (0, 0, 1/11)", "equivalent_wavevectors": 2, "frequency_cm-1": 20, "speed_km_per_s": 4.3, "lifetime_ps": 65, "percent_of_heat": 2.7}, {"branch": 3, "at": "q = (1/9, 0, 1/11)", "equivalent_wavevectors": 8, "frequency_cm-1": 22, "speed_km_per_s": 3.8, "lifetime_ps": 24, "percent_of_heat": 2.5}, {"branch": 3, "at": "q = (1/9, 0, 0)", "equivalent_wavevectors": 4, "frequency_cm-1": 14, "speed_km_per_s": 3.1, "lifetime_ps": 44, "percent_of_heat": 1.9}, {"branch": 3, "at": "q = (1/9, 0, 2/11)", "equivalent_wavevectors": 8, "frequency_cm-1": 40, "speed_km_per_s": 4.0, "lifetime_ps": 18, "percent_of_heat": 1.7}, {"branch": 2, "at": "q = (1/9, 0, 1/11)", "equivalent_wavevectors": 8, "frequency_cm-1": 15, "speed_km_per_s": 2.3, "lifetime_ps": 41, "percent_of_heat": 1.7}, {"branch": 1, "at": "q = (1/9, 0, 0)", "equivalent_wavevectors": 4, "frequency_cm-1": 7, "speed_km_per_s": 1.5, "lifetime_ps": 140, "percent_of_heat": 1.4}, {"branch": 2, "at": "q = (1/9, 1/9, 1/11)", "equivalent_wavevectors": 8, "frequency_cm-1": 17, "speed_km_per_s": 2.1, "lifetime_ps": 42, "percent_of_heat": 1.3}, {"branch": 3, "at": "q = (1/9, 1/9, 1/11)", "equivalent_wavevectors": 8, "frequency_cm-1": 25, "speed_km_per_s": 3.3, "lifetime_ps": 16, "percent_of_heat": 1.2}], "heat_capacity_weighted_anharmonic_linewidth_percent_of_frequency": 2.2, "cubic_forces_at_classical_thermal_displacements_percent_of_harmonic": 21, "four_phonon_percent_of_heat_carrying_phonons_scattering": 11, "tunnelling_percent_of_conductivity": 6}, "structure": {"cell": {"a": 8.183, "c": 6.58}, "sites": [["Rb", "4c", 0, 0.5, 0], ["Zn", "2a", 0, 0, 0], ["Ge", "2b", 0, 0, 0.5], ["Se", "8i", 0.156, 0.156, 0.2638]], "relaxed_in": "r²SCAN+rVV10", "starting_structure": "a calculated one, made by putting other elements into a structure from the Materials Project or the Crystallography Open Database and relaxing it with the learned potential PET-OMat"}, "ground_state": {"method": "r²SCAN+rVV10", "program": "dft", "energy_above_hull_meV_per_atom": 7, "magnetic_order": "none"}, "notes_on_the_results": {"notes": ["The conductivity would be 13% higher without four-phonon scattering, and 1% lower in the relaxation-time approximation.", "Our own correction for the longest sound waves, which phono3py's mesh samples poorly, gives 7% of the conductivity.", "The grains' walls are taken to scatter every phonon. The conductivity in grains includes 0.11 W/(m K) of tunnelling, which was calculated again with the walls' scattering added to the modes' widths. The values by axis within one grain include tunnelling.", "Tunnelling isn't calculated again for the mean values without four-phonon scattering and with one isotope of each element, but is held at 0.11 W/(m K).", "By the fitted force constants, the lowest optical mode at Γ is 59 cm⁻¹, moving the atoms mostly perpendicular to c, with 81% of its kinetic energy on Rb and 14% on Se; and the lowest mode of the waves that double the cell, at q = (1/2, 1/2, 0), is 36 cm⁻¹, moving the atoms mostly along c, with 57% of its kinetic energy on Se, 15% on Rb, 14% on Ge and 14% on Zn. Under 40 cm⁻¹ the fit can be off by tens of cm⁻¹, and can hide a weak instability. A mode can be low because its atoms are heavy, so these shares needn't show which atom is held most loosely.", "A separate calculation of its harmonic spectrum, by frozen waves, found no imaginary mode at its own wavevectors."]}, "run_times": {"this_property": ["Drawing of randomly displaced supercells: 1 s on 4 vCPUs (Intel Xeon).", "r²SCAN+rVV10 single point, 140 runs: from 8 s to 47 s (both of those: 24 atoms, 12 k-points) on 16 vCPUs (Intel Xeon), summing to 39 min.", "r²SCAN+rVV10 single point, 4 runs (24 atoms, 9 k-points): 21 to 27 s each on 4 vCPUs (Intel Xeon), summing to 92 s.", "r²SCAN DFPT permittivity and Born charges with their ground state (8 atoms, 4×4×4 k-mesh, further k-points of its own for the field's response): 31 s on 4 vCPUs (Intel Xeon).", "phono3py and FourPhonon, phonon Boltzmann transport with three-phonon scattering and randomly sampled four-phonon processes, after a fit of force constants to given forces (8 atoms, 1,782 three-phonon q-points): 2.5 min on 16 vCPUs (Intel Xeon).", "Together these used 11 vCPU-hours."]}}